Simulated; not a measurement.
{"formula": "Y8ZnP3Te4", "space_group": "R-3m", "property": "plasma frequency and Fermi velocity", "method": {"name": "r²SCAN+rVV10", "program": "The DFT code and BoltzTraP2 26.3.1", "known_error": "In our tests on 28 metals, its plasma frequencies missed the measured ones by 13% in the median and were mostly too high, most of all in the magnets Fe and FeSn, at 1.7 and 2.6 times the measured."}, "notes": ["BoltzTraP2 interpolated the bands from 417 irreducible k-points. The sums over the Fermi surface are at 300 K, without spin–orbit coupling. The plasma frequency is Drude's, unscreened. All electrons are taken to have one mean free path λ, which isn't calculated. Correlations that make electrons heavier are left out."], "values": {"plasma_frequency_eV": 2.38, "rms_fermi_velocity_1e5_m_per_s": 4.71, "resistivity_times_mean_free_path_1e-16_ohm_m2": 42.5, "lowest_plasma_frequency_eV": 2.35, "highest_plasma_frequency_eV": 2.4, "resistivity_times_mean_free_path_along_best_axis_1e-16_ohm_m2": 40.9, "resistivity_times_mean_free_path_along_worst_axis_1e-16_ohm_m2": 43.4}, "structure": {"cell": {"a": 8.295, "c": 20.955}, "sites": [["Y", "6c", 0, 0, 0.263], ["Y", "18h", 0.166, 0.834, 0.594], ["Zn", "3a", 0, 0, 0], ["P", "9e", 0.5, 0, 0], ["Te", "3b", 0, 0, 0.5], ["Te", "9d", 0.5, 0, 0.5]], "relaxed_in": "r²SCAN+rVV10", "starting_structure": "a calculated one from the Alexandria database"}, "ground_state": {"method": "r²SCAN+rVV10", "program": "dft", "energy_above_hull_meV_per_atom": 42, "magnetic_order": "none"}, "notes_on_the_results": {"notes": ["The plasma frequency is 2.40 eV in the ab plane and 2.35 along c, with a root mean square of 2.38. On their own k-mesh, these sums have 0.26 states per eV and atom at the Fermi level.", "The resistivity times λ is 43.4 × 10⁻¹⁶ Ω m² in the ab plane and 40.9 along c, with a harmonic mean of 42.5."]}, "run_times": {"this_property": ["r²SCAN+rVV10 single point with band energies, 7 runs (16 atoms, 5×5×5 k-mesh): from 12 s (bands at 65 k-points) to 63 s (bands at 320 k-points) on 16 vCPUs, summing to 3.5 min.", "BoltzTraP2, band interpolation and Boltzmann transport, 4 runs (16 atoms): from 2 s (5 bands, 32 irreducible k-points) to 3 s (6 bands, 417 irreducible k-points) on 4 vCPUs (AMD EPYC), summing to 9 s.", "Together these used 56 vCPU-minutes."]}}